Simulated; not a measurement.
{"property": "binding of a point defect to a dislocation", "host": "AlSb", "host_structure": "zinc-blende", "dislocation": "30° Shockley partial", "burgers_vector": "1/6⟨112⟩, 2.52 Å long", "line": "⟨110⟩", "glide_plane": "{111}", "core": "Al core", "form": "glide set, with its core atoms paired along the line", "defect": "Si in place of Al", "series": ["Substitutes for Al, and its vacancy, at the 30° Shockley partial (Al core) in AlSb, by defect", "Si in place of Al at the dislocations of AlSb, by dislocation"], "definition": "The defect's energy in the perfect crystal less that at its best place found at the core, each over the same cell without it, so that a positive value means attraction. The defect is defined by the atoms added and removed, and may take any shape. The main value has the Fermi level at the middle of each method's own gap, and on each side the charge that HSE06 makes stable there, among those found. The cores' own bands keep their filling.", "cell": "A periodic cell of 576 atoms, 17.5 Å long along the line, has two straight dislocations of opposite sign, joined by a ribbon of intrinsic stacking fault. Each lies 21 Å from the nearest other, and the cell was strained to cancel its mean stress, except along the line. The two cores are chemically unlike, and can carry opposite charges, which shifts each one's electrostatic potential. One dislocation takes the defect.", "method": "Plane-wave PAW DFT in our DFT code, at 0 K, with no vibrations or spin–orbit coupling. Every run has a cutoff of 330 eV (the middle of its fade, and below the program's default for many elements), with our DFT code's larger frozen core for Sb, and Gaussian smearing of 0.01 eV. r²SCAN relaxed the structures, at its own lattice. The values in HSE06 and a dielectric-dependent r²SCAN hybrid (9.7% exact exchange, which is 1/ε∞ in r²SCAN) are single points on those. Each supercell's energy follows our DFT code's search for lower electronic states, magnetic ones included. The reference is a perfect supercell of 576 atoms with the same length along the line. Forces are under 0.02 eV/Å, at the k-point (¼, ¼, ¼). Charged cells have Kumagai and Oba's correction, with r²SCAN's static permittivity (a mean of 11.6), and the two cells are aligned by the potential at the atoms farthest from the cores. A charge counts only where our own test finds its carriers bound to the defect, and not spread through the cell or along a core. A carrier that only a hybrid's own relaxation would trap is missed.", "search": "At the core the learned potential PET-MAD made 62 relaxations, from unlike sites and from random leaps. At each charge of the main search another learned potential relaxed 42 starts. DFT relaxed 11 structures: the lowest of those and some sites picked for their strain or bonding, and at other charges its own lowest and some with a bond opened. The perfect crystal was searched likewise, with 9 in DFT.", "known_errors": "This kind of calculation missed its small check against measurements. In Si, r²SCAN binds neutral O 44% and neutral B 90% more strongly than measured, and neutral Au 53% more weakly, though measurements average over sites. A weaker check of sites, mostly against images of nitride alloys, passed with 9 of 10: in eight cases in GaN, AlN and diamond (four from one experiment) r²SCAN puts the solute on the observed side of the core, as its size alone would, and in GaN it picks the dislocation that gathers more Al, but not the one that gathers more Mg. Binding energies in other hosts, and the charge levels, are unchecked. In 15 repeats, a cell with 1.8 times the atoms changed r²SCAN's binding by 0.025 eV (3%) on average, and by up to 0.08 eV (20%) for a charged dopant in GaAs. In 5, a longer line changed it by 0.016 eV (1%) on average. In 29 random cases, two searches from different seeds, one twice as wide and neither with exchanges of atoms, gave main values within 0.05 eV in 25. For a vacancy and an interstitial in SiC they differed by 0.6 and 0.7 eV (19 and 66%). In 6 cases the energy at some charge differed by over 0.1 eV, so the other charges and the levels are less sure. On 67 bindings in 14 semiconductors, r²SCAN in VASP differed by 0.024 eV (2%) on average, and at most by 0.18 eV (43%), for Cu in InP. That leaves out five in which VASP ended in another spin state, and those in which it gave no value. In 58 tests of r²SCAN, PBEsol and RPBE on small cells, these settings gave forces within 0.5% of those at 600 eV with the default cores.", "doubts": ["A charged defect's binding here includes the electrostatic potential of a charged line, which depends on the distance to the other core, and in a real crystal on its screening."], "charge": {"at_the_core": 1, "in_the_perfect_crystal": 1}, "binding_energy_eV": {"r²SCAN": 0.86, "HSE06": 0.84, "dielectric-dependent r²SCAN hybrid": 0.88}, "agreement": "All find attraction. They span 0.04 eV, or 5% of their mean size.", "by_charge": {"+2": {"r²SCAN at the core": "leaves holes in a band", "r²SCAN in the perfect crystal": "not calculated"}, "+1": {"r²SCAN at the core": "1 Al + 3 Sb at 2.58–2.66 Å, 0.0 μB", "r²SCAN in the perfect crystal": "4 Sb at 2.63 Å, 0.0 μB", "binding_eV": {"r²SCAN": 0.86, "HSE06": 0.84}}, "0": {"r²SCAN at the core": "changes the other dislocation's bonds, probably by passing carriers to it", "r²SCAN in the perfect crystal": "4 Sb at 2.68–2.69 Å, 1.0 μB"}, "−1": {"r²SCAN at the core": "changes the other dislocation's bonds, probably by passing carriers to it", "r²SCAN in the perfect crystal": "3 Sb + 3 Al at 2.64–3.14 Å, 0.0 μB"}, "−3": {"r²SCAN at the core": "not calculated", "r²SCAN in the perfect crystal": "leaves electrons in a band"}}, "charge_levels": {"about": "Transitions between the charges that count, in eV above the perfect crystal's valence edge, so with no shallow, hydrogen-like ones. HSE06 has only the charges that r²SCAN makes stable, or nearly so, in or near its gap, at the core or in the crystal. The core's are given only within the window in which the clean core stays neutral, as judged by the clean array's bands and by opening a bond to trap two carriers.", "r²SCAN": {"crystal's_gap": 1.52, "in_the_perfect_crystal": {"+1/0": 1.23, "0/−1": 1.39}, "window": [0.14, 1.0], "at_the_core": "none found", "binding_eV_with_the_Fermi_level_at_the_window's_ends": [0.86, 0.86]}, "HSE06": {"crystal's_gap": 1.79, "in_the_perfect_crystal": {"+1/0": 1.47, "0/−1": 1.53}, "window": [0.28, 1.35], "at_the_core": "none found", "binding_eV_with_the_Fermi_level_at_the_window's_ends": [0.84, 0.84]}}, "by_place": {"about": "r²SCAN's binding at each unlike place that it relaxed, with the charge +1 there and in the perfect crystal.", "columns": ["x from the core's middle (Å)", "y", "the clean site's volume (% over the crystal's)", "nearest atoms", "binding (eV)"], "rows": [[0.1, 0.6, -2.9, "1 Al + 3 Sb at 2.58–2.66 Å", 0.86], [0.1, 0.6, -3.7, "1 Al + 3 Sb at 2.58–2.66 Å", 0.85], [-1.1, 4.0, -4.9, "4 Sb at 2.59–2.62 Å", 0.41], [-10.7, -10.4, 0.1, "4 Sb at 2.63 Å", 0.01, "between the dislocations"], [2.0, -3.2, 4.5, "4 Sb at 2.64–2.69 Å", -0.02]]}, "structures_in_r²SCAN": {"about": "Of the main states. Atoms are given in Å from the guest, with z along the line, and at the core y normal to {111}. The crystal's nearest neighbours are 2.68 Å apart. A Löwdin charge depends on its basis, and suits only a comparison of the two places.", "clean_core": {"period_ang": 8.74, "in_8.74_ang_of_line": {"rings_of_3_4_5_or_7_atoms": {"5": 3}, "atoms_without_their_four_usual_neighbours": {"Al bonded to 1 Al and 3 Sb": 2}}, "shortest_and_longest_bonds_ang": {"Al–Sb": [2.63, 2.77], "Al–Al": [2.62, 2.62]}, "least_and_greatest_bond_angle_deg": [86, 129]}, "at_the_core": {"ang_from_the_core's_middle": 0.6, "side": "the extra half-plane's (compressed)", "clean_site's_Voronoi_volume_percent_over_the_crystal's": -2.9, "clean_site's_neighbours": {"Al": 1, "Sb": 3}, "electron's_potential_energy_at_the_clean_site_over_the_far_atoms'_eV": 0.76, "nearest_atoms": "1 Al + 3 Sb at 2.58–2.66 Å", "ang_off_its_site": 0.03, "host_atoms_that_moved_over_0.3_bonds": 0, "Lowdin_charge_e": -0.03, "moment_added_to_the_cell_muB": 0.0, "charge_correction_eV": 0.06, "atoms": ["Si 0.00 0.00 0.00", "Al 0.07 -0.02 2.58", "Sb -2.26 -1.15 -0.51", "Sb 0.00 2.48 -0.80", "Sb 2.09 -1.12 -1.19", "Al 3.62 -0.32 0.90", "Al -1.23 3.45 1.39", "Al -3.56 -0.30 1.70", "Sb 2.36 -1.22 3.07", "Sb 0.06 2.49 3.47", "Al -1.94 -3.81 -0.09", "Al 2.53 3.32 -1.01", "Al -3.43 -0.25 -2.79", "Sb -2.09 -1.13 3.80", "Sb 3.76 2.37 1.13", "Al 1.92 -3.82 -1.71", "Al -1.20 3.28 -3.05", "Sb -3.67 2.38 1.54"]}, "in_the_perfect_crystal": {"nearest_atoms": "4 Sb at 2.63 Å", "ang_off_its_site": 0.0, "host_atoms_that_moved_over_0.3_bonds": 0, "Lowdin_charge_e": 0.06, "moment_added_to_the_cell_muB": 0.0, "charge_correction_eV": 0.06, "atoms": ["Si 0.00 0.00 0.00", "Sb -2.48 -0.88 0.00", "Sb 0.00 2.63 0.00", "Sb 1.24 -0.88 2.15", "Sb 1.24 -0.88 -2.15", "Al -1.28 3.55 -2.21", "Al -1.28 3.55 2.21", "Al -3.77 0.02 2.21", "Al -3.77 0.02 -2.21", "Al 1.25 -3.59 2.16", "Al 3.80 0.02 2.16", "Al 3.80 0.02 -2.16", "Al 1.25 -3.59 -2.16", "Al 2.55 3.55 0.00", "Al -2.50 -3.59 0.00", "Al -0.03 0.02 4.37", "Al -0.03 0.02 -4.37"]}}, "run_times": ["r²SCAN relaxation of the host alone in the dipole's cell, with a search for lower electronic states, in our DFT code (576 atoms): 37 s on one H100.", "a search of a defect's sites and shapes, with the learned potential PET-MAD, 2 runs (576 atoms): 238 to 267 s each on 16 vCPUs (AMD EPYC).", "r²SCAN relaxation of the defect in the dipole's cell, with a search for lower electronic states, in our DFT code, 11 runs (576 atoms): 35 to 227 s each on one H100.", "relaxations with a learned potential, and not DFT, 8 runs (576 atoms): 2 to 10 s each on one shared H100.", "HSE06 single point of the defect in the dipole's cell, with a search for lower electronic states, in our DFT code (576 atoms): 64 s on one H100.", "HSE06 single point of the host alone in the dipole's cell, with a search for lower electronic states, in our DFT code (576 atoms): 66 s on one H100.", "r²SCAN relaxation of carriers that the clean core traps, in the dipole's cell, with a search for lower electronic states, in our DFT code, 2 runs (576 atoms): 34 to 206 s each on one H100.", "HSE06 single point of carriers that the clean core traps, in the dipole's cell, with a search for lower electronic states, in our DFT code (576 atoms): 61 s on one H100.", "dielectric-dependent r²SCAN hybrid single point of the defect in the dipole's cell, with a search for lower electronic states, in our DFT code (576 atoms): 90 s on one H100.", "dielectric-dependent r²SCAN hybrid single point of the host alone in the dipole's cell, with a search for lower electronic states, in our DFT code (576 atoms): 89 s on one H100.", "r²SCAN relaxation of the host alone in the perfect supercell, with a search for lower electronic states, in our DFT code (576 atoms): 31 s on one H100.", "r²SCAN relaxation of the defect in the perfect supercell, with a search for lower electronic states, in our DFT code, 9 runs (576 atoms): 35 to 107 s each on one H100.", "HSE06 single point of the defect in the perfect supercell, with a search for lower electronic states, in our DFT code, 3 runs (576 atoms): 64 to 67 s each on one H100.", "HSE06 single point of the host alone in the perfect supercell, with a search for lower electronic states, in our DFT code (576 atoms): 67 s on one H100.", "dielectric-dependent r²SCAN hybrid single point of the defect in the perfect supercell, with a search for lower electronic states, in our DFT code (576 atoms): 93 s on one H100.", "dielectric-dependent r²SCAN hybrid single point of the host alone in the perfect supercell, with a search for lower electronic states, in our DFT code (576 atoms): 93 s on one H100."]}